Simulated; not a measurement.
{"material": "amorphous W₇₂Y₁₅N₁₃", "nominal_atomic_percent": {"N": 13.0, "W": 72.0, "Y": 15.0}, "how_its_cells_were_made": "The learned potential PET-MAD-S 1.6 cooled 6 melts of about 100 atoms (starting temperature 4500 K) at 99 K/ps, with its pressure corrected to DFT's, to 45% of their starting temperature, and then to 300 K in a few ps. VASP, in r²SCAN at one k-point, without spin, then relaxed each glass's atoms and volume at 0 K. Springs keep nitrogen atoms from pairing while a cell is hot, so a real melt might lose that nitrogen as gas. So fast a quench leaves more disorder than a real glass has, and the composition may really crystallise or unmix.", "caution": "Some of these results are doubtful; see the notes after them.", "cell": "Number 3 of 6. One cell's values scatter about the glass's.", "atoms_in_the_cell": {"N": 13, "W": 72, "Y": 15}, "structure": {"method": "A learned potential's quench, relaxed in r²SCAN by VASP.", "cubic_cell_side_angstrom": 11.951, "positions_angstrom": {"N": [[4.48, 9.89, 6.01], [5.74, 6.8, 4.99], [2.29, 1.81, 4.31], [5.25, 0.94, 5.28], [9.74, 1.34, 2.13], [8.37, 10.82, 2.94], [5.49, 1.78, 1.19], [3.67, 5.95, 7.64], [10.12, 8.09, 2.93], [0.0, 11.54, 11.3], [1.21, 5.64, 2.04], [2.12, 9.59, 3.14], [2.64, 6.03, 4.68]], "W": [[1.18, 11.06, 9.65], [8.5, 4.08, 6.13], [9.03, 8.46, 6.73], [1.06, 1.46, 11.45], [10.59, 9.9, 10.99], [3.62, 10.78, 7.53], [6.23, 3.65, 0.58], [5.26, 5.5, 8.94], [8.88, 9.14, 4.11], [0.19, 1.05, 4.66], [4.67, 2.68, 9.7], [5.22, 9.98, 11.67], [4.78, 11.71, 1.48], [9.68, 4.86, 9.9], [3.68, 0.04, 10.38], [11.65, 2.14, 1.97], [7.46, 6.24, 10.98], [10.48, 6.84, 11.65], [7.11, 3.74, 10.12], [1.47, 8.72, 8.04], [11.05, 9.99, 8.35], [7.01, 1.24, 8.54], [9.19, 1.31, 5.9], [3.95, 9.2, 2.24], [5.93, 7.3, 1.0], [8.72, 4.66, 0.69], [2.07, 1.51, 2.34], [7.71, 6.17, 8.25], [6.32, 3.56, 7.54], [0.07, 3.34, 8.58], [4.59, 1.37, 7.16], [8.63, 7.16, 1.77], [3.68, 2.13, 0.15], [3.14, 3.89, 8.04], [8.1, 8.69, 11.67], [11.32, 3.51, 11.33], [9.7, 9.72, 1.6], [10.34, 5.58, 7.38], [3.34, 7.87, 0.03], [3.34, 9.37, 9.8], [10.36, 0.29, 0.52], [0.75, 8.31, 10.65], [10.28, 10.83, 5.91], [2.85, 6.7, 9.43], [2.13, 1.41, 8.77], [8.77, 2.17, 11.27], [11.42, 0.89, 7.46], [11.25, 4.78, 1.62], [2.15, 3.91, 10.4], [5.57, 7.86, 10.14], [5.92, 10.91, 9.18], [6.09, 8.07, 3.48], [10.07, 7.64, 9.2], [1.37, 6.03, 11.92], [1.89, 2.27, 6.32], [0.48, 10.29, 4.17], [6.77, 2.23, 5.36], [0.25, 5.87, 9.48], [8.93, 11.5, 8.34], [1.85, 3.74, 1.11], [4.41, 5.24, 11.42], [8.25, 11.37, 11.1], [6.18, 1.01, 11.22], [7.82, 9.08, 9.12], [7.64, 6.56, 5.74], [9.31, 2.68, 8.38], [11.69, 8.52, 6.13], [10.0, 11.86, 3.56], [6.86, 9.98, 1.95], [1.19, 11.04, 6.54], [11.21, 3.31, 6.11], [10.8, 0.78, 9.91]], "Y": [[5.31, 8.04, 7.15], [9.47, 3.17, 3.51], [6.68, 10.99, 5.86], [10.36, 6.34, 4.44], [1.4, 5.85, 6.61], [4.58, 2.4, 3.31], [1.36, 4.15, 3.95], [0.43, 7.85, 2.19], [1.73, 10.7, 0.87], [4.47, 5.06, 5.66], [6.8, 5.03, 3.29], [3.5, 6.04, 2.51], [2.82, 8.36, 5.04], [3.45, 11.54, 4.45], [7.49, 1.01, 2.17]]}}, "density": {"method": "The volume that VASP's r²SCAN gave after the learned potential's quench.", "known_error": "Against 31 measured amorphous metals it was 3% high on average, and its root-mean-square error in a change was 9%.", "g_per_cm3": 14.4}, "resistivity": {"method": "Calculated by the Kubo–Greenwood formula, in r²SCAN without spin, by our plane-wave PAW DFT code, at 500 eV on a shifted 3×3×3 mesh. The formula's delta function is broadened to a half-width of 0.1 eV at 1/e of its height. The conductivity is averaged over the axes. The structure is VASP's relaxed one, with no thermal motion, so the temperature enters only by the Fermi function. Spin–orbit coupling, localisation beyond the cell, and a real sample's impurities, voids and surfaces are left out.", "known_error": "It narrowly missed our bar on 93 measured amorphous metals with under 40% of Mn, Fe and Co. It was about 10% low on average, and the root-mean-square error of the logarithm was 26% (32% among films), against 53% for one constant. By a split made afterwards, the 71 that are based on transition metals give 21% against 28%, with 83% of clearly different pairs in the right order, where our bar is 85%. All ten that measure over 300 µΩ cm came out at 0.4 to 0.7 of that. Only one of the 93 held nitrogen, and none was a boride or phosphide of an early transition metal.", "cautions": ["Some of these results are doubtful; see the notes after them."], "at_300_k_microohm_cm": 190.0, "at_other_broadenings_microohm_cm": {"0.05 eV": 201.0, "0.2 eV": 181.0, "0.4 eV": 174.0}, "notes_on_the_results": {"cautions": ["In this cell, the program found no broadening at which the conductivity is level at 300 K.", "Among the checked alloys that were calculated at 100 to 200 µΩ cm, one constant did as well as this method (22%), so a small difference from another such alloy may not be real."]}}, "density_of_states": {"method": "Our sums over the same levels, in r²SCAN without spin, by our plane-wave PAW DFT code, each broadened by exp(−x²/s²) with s = 0.15 eV, and counting both spins.", "known_error": "It wasn't checked against measurements. A measured Sommerfeld coefficient is larger than the bare one, by the electrons' coupling to vibrations and spins.", "at_the_fermi_level_per_ev_and_atom": 0.62}, "notes_on_the_results": {"caution": ["Some or all of this alloy's cells have partly unmixed, into domains about as wide as a cell. So the values can depend on the cell's size, and needn't be a uniform glass's."]}, "run_times": ["r²SCAN ground state and Kubo–Greenwood sums in our DFT code (100 atoms): 293 s on 16 vCPUs (AMD EPYC)."]}